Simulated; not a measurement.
{"formula": "Sc3RhB7", "space_group": "Cmcm", "property": "electric field gradients and quadrupole couplings", "method": {"name": "r²SCAN", "program": "dft", "known_error": "In our tests on 74 crystals, 83 quadrupole couplings of various elements lay typically 10% from the measured ones, and within 25% four times in five, though small ones can be far off."}, "notes": ["The gradients are for atoms at rest. Vzz is the tensor's principal value of largest size. A coupling is the size of eQVzz/h, for the isotope's tabulated quadrupole moment Q (Stone, IAEA, INDC(NDS)-0833, 2021). A site's number counts its element's sites in the structure's order."], "caution": "Some of these results are doubtful; see the notes after them.", "structure": {"cell": {"a": 3.322, "b": 14.902, "c": 9.022}, "sites": [["Sc", "4c", 0, 0.2499, 0.25], ["Sc", "8f", 0, 0.1078, 0.5568], ["Rh", "4c", 0, 0.0512, 0.25], ["B", "4c", 0, 0.4442, 0.25], ["B", "8f", 0, 0.272, 0.533], ["B", "8f", 0, 0.3662, 0.6505], ["B", "8f", 0, 0.4835, 0.5938]], "relaxed_in": "r²SCAN", "starting_structure": "a calculated one from the Alexandria database"}, "values": {"sites": {"Sc1": {"Vzz_1e21_V_per_m2": 1.7, "asymmetry": 0.06, "isotope": "45Sc", "quadrupole_coupling_size_MHz": 9.06, "highest_NQR_line_MHz": 1.94}, "Sc2": {"Vzz_1e21_V_per_m2": 0.9, "asymmetry": 0.55, "isotope": "45Sc", "quadrupole_coupling_size_MHz": 4.81, "highest_NQR_line_MHz": 0.998}, "Rh": {"Vzz_1e21_V_per_m2": 0.43, "asymmetry": 0.38}, "B1": {"Vzz_1e21_V_per_m2": 1.02, "asymmetry": 0.85, "Vzz_axis": "along a", "isotope": "11B", "quadrupole_coupling_size_MHz": 1.0, "highest_NQR_line_MHz": 0.558}, "B2": {"Vzz_1e21_V_per_m2": -0.38, "asymmetry": 0.41, "Vzz_axis": "towards a neighbouring B", "isotope": "11B", "quadrupole_coupling_size_MHz": 0.373, "highest_NQR_line_MHz": 0.191}, "B3": {"Vzz_1e21_V_per_m2": 0.87, "asymmetry": 0.26, "Vzz_axis": "along a", "isotope": "11B", "quadrupole_coupling_size_MHz": 0.851, "highest_NQR_line_MHz": 0.43}, "B4": {"Vzz_1e21_V_per_m2": 0.69, "asymmetry": 0.51, "Vzz_axis": "along a", "isotope": "11B", "quadrupole_coupling_size_MHz": 0.682, "highest_NQR_line_MHz": 0.355}}}, "ground_state": {"method": "r²SCAN", "program": "dft", "energy_above_hull_meV_per_atom": 54, "magnetic_order": "none"}, "notes_on_the_results": {"notes": ["By Löwdin's projections, B1's p orbital along the axis of Vzz holds 0.82 electrons, and the two across it 0.93 each on average; B3's p orbital along the axis of Vzz holds 0.85 electrons, and the two across it 0.88 each on average; B4's p orbital along the axis of Vzz holds 0.88 electrons, and the two across it 0.88 each on average. These counts move charge from anions to cations, so they compare only between sites with like neighbours, and to about 0.03 electron. In our tests an imbalance of under 0.2 electron followed the gradient poorly.", "At Sc1, Sc2 and Rh, a coarser mesh of k-points may change the gradient by up to a quarter, or by 0.04 × 10²¹ V/m² where it is small.", "Where the asymmetry is near 1, Vzz's sign and axis say little."]}, "run_times": {"this_property": ["r²SCAN single point with electric field gradients, 2 runs (22 atoms): 13 s (450 k-points) and 20 s (900 k-points) on 16 vCPUs (AMD EPYC).", "r²SCAN single point (22 atoms, 450 k-points): 17 s on 16 vCPUs (AMD EPYC).", "Together these used 13 vCPU-minutes."]}}